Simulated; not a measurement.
{"reaction": "TiCl3(OiPr) → TiCl3 + OiPr", "what": "Loss of OiPr from trichloro(isopropoxo)titanium as a radical, in the gas", "ligands": {"OiPr": "isopropoxo"}, "about": "Each species is calculated as one uncharged molecule in vacuum, in its lowest form found, whatever its form in a real solid, liquid or vapour. Molecules are chosen to fill series, and some have never been made.", "series": ["Loss of OiPr from MCl3(OiPr) as a radical, in the gas", "Loss of X from TiCl3X as a radical, in the gas", "Loss of OiPr from Ti(OiPr)Z3 as a radical, in the gas", "Loss of OiPr from Ti(OiPr)ₙCl₄₋ₙ as a radical, in the gas"], "method": {"program": "The DFT code, in Gaussian basis sets, with all electrons and scalar relativity (X2C).", "structures": "Shapes, conformers and spins were searched with the learned potential OrbMol-v2. The lowest few of each spin were then relaxed in PBE0-D3(BJ), which also gave the harmonic vibrations. That used x2c-TZVPPall on C and H, and the energies' basis on other atoms.", "energies": "Single points on those structures, each with a search for lower electronic states, in x2c-TZVPPall (quadruple zeta from K on) with added diffuse functions, and with no counterpoise correction. Open shells are unrestricted, and so is a singlet where that lowers it. Each species has the spin that is lowest in ωB97M-V, which is the main method. ωB97M(2) is a double hybrid. Its second-order term can fail badly for a partly filled d shell, above all in the first row.", "CCSD(T)": "On restricted Hartree–Fock orbitals, in x2c-TZVPPall, plus MP2's change on going to x2c-QZVPPall with added diffuse functions. Hf to Hg instead have cc-pwCVTZ-PP and cc-pwCVQZ-PP, with core potentials. The valence is correlated, with any shells just under it, and the rest is frozen. It isn't extrapolated to a complete basis.", "thermal_terms": "An ideal gas at 1 bar, of rigid rotors with PBE0-D3(BJ)'s unscaled harmonic vibrations. The entropy of modes under about 100 cm⁻¹ is damped by Grimme's formula. Only one conformer counts, so entropies and free energies of floppy molecules are rough. All the methods share these terms, and the spin–orbit shift.", "charges_and_bond_orders": "Intrinsic charges and spin populations come from the DFT code's own form of intrinsic atomic orbitals, and bond orders are Wiberg–Mayer indices in similar orbitals.", "spin_orbit_coupling": "Only degenerate radicals' first-order lowering is counted, from their PBE0 orbitals, or for a free atom from the DFT code's built-in PBE atom."}, "check_against_measurements": "This reaction counts as unchecked, as the check had too few cases like it. On 30 measured transition metals' bond enthalpies (nearly all to F, Cl or methyl, and none of them to Zr or Hf), ωB97M-V is off by a mean of 18 kJ/mol (4.8%), and passes the marks that were set beforehand.", "check_of_the_search": "Of 139 random reactions that were searched again, with 2.5 times the effort and other random starts, 0 of 263 species and 2 of 32 saddles came out over 4 kJ/mol lower. The largest fall in a barrier was 41 kJ/mol (13%). The reaction enthalpies moved by a mean of 0.1 kJ/mol (0.04%). That leaves out 1 whose repeat hadn't ended.", "doubts": ["Some of these results are doubtful; see the notes after them."], "products_less_reactants": {"enthalpy_at_298_K_kJ_per_mol": {"ωB97M-V": 382.0, "PBE0-D3(BJ)": 388.1, "r²SCAN-D4": 414.8, "ωB97M(2)": 417.3, "CCSD(T)": 422.7}, "agreement": "The 5 values agree on its sign. They span 41 kJ/mol, or 11% of ωB97M-V's.", "its_parts_kJ_per_mol": {"ωB97M-V electronic energy": 393.4, "spin–orbit shift": 0.0, "PBE0-D3(BJ) zero-point energy": -11.8, "heating to 298 K": 0.4}, "PBE0-D3(BJ)_entropy_at_298_K_J_per_mol_K": 175, "ωB97M-V_Gibbs_energy_at_1_bar_kJ_per_mol": {"298 K": 330, "500 K": 292, "700 K": 255}, "D3(BJ)_dispersion's_part_of_PBE0's_value_kJ_per_mol": 15.0}, "the_broken_bond_in_PBE0-D3(BJ)": {"ligand": "OiPr", "distances_Å": {"Ti–O": 1.715}, "bond_order": 1.25, "relaxed_force_constant_N_per_m": 495, "ligand's_intrinsic_charge_e": -0.16, "ligand's_Bader_charge_e": -0.42, "electronic_energy_to_part_the_unrelaxed_fragments_kJ_per_mol": 431, "their_relaxation_afterwards_kJ_per_mol": {"the rest": -25, "the ligand": -7}}, "ceilings_on_the_rate": {"method": "A rough ceiling, as no path was searched: the equilibrium constant, times the rate at which the two products would rejoin if every collision of hard spheres 5 Å across did so, and at most kT/h. A barrier to rejoining, a change of spin or the need to line up makes the real rate lower, perhaps by powers of ten. It's the forward rate alone, in the high-pressure limit, so a small molecule at a reactor's pressure can be far slower, and a surface far faster. The rates aren't checked against measurements, and an error of 10 kJ/mol changes one 8-fold at 300 °C. The methods share their entropies, whose error can be tenfold too, and isn't in the spread.", "200 °C": {"log10_of_the_rate_per_s": {"ωB97M-V": -23.1, "PBE0-D3(BJ)": -23.7, "r²SCAN-D4": -26.7, "ωB97M(2)": -27.0, "CCSD(T)": -27.6}, "spread_across_methods_in_powers_of_ten": 4.5, "in_ωB97M-V": {"set_by": "the products' parting", "ΔH_kJ_per_mol": 380, "log10_of_the_prefactor_of_exp(−ΔH/RT)_per_s": 18.9}}, "300 °C": {"log10_of_the_rate_per_s": {"ωB97M-V": -15.7, "PBE0-D3(BJ)": -16.2, "r²SCAN-D4": -18.7, "ωB97M(2)": -18.9, "CCSD(T)": -19.4}, "spread_across_methods_in_powers_of_ten": 3.7, "in_ωB97M-V": {"set_by": "the products' parting", "ΔH_kJ_per_mol": 379, "log10_of_the_prefactor_of_exp(−ΔH/RT)_per_s": 18.9}}, "400 °C": {"log10_of_the_rate_per_s": {"ωB97M-V": -10.5, "PBE0-D3(BJ)": -11.0, "r²SCAN-D4": -13.0, "ωB97M(2)": -13.2, "CCSD(T)": -13.7}, "spread_across_methods_in_powers_of_ten": 3.2, "in_ωB97M-V": {"set_by": "the products' parting", "ΔH_kJ_per_mol": 378, "log10_of_the_prefactor_of_exp(−ΔH/RT)_per_s": 18.8}}}, "species": [{"species": "TiCl3(OiPr)", "name": "trichloro(isopropoxo)titanium", "formula": "C3H7Cl3OTi", "spin": "singlet", "starts_relaxed": {"by the learned potential": 24, "by DFT, until clearly higher": 3}, "in_PBE0-D3(BJ)": {"bonds_to_the_centre": [{"ligand": "Cl", "count": 3, "distances_Å": {"Ti–Cl": 2.191}, "bond_order": 0.98, "relaxed_force_constant_N_per_m": 245, "ligand's_intrinsic_charge_e": -0.37}, {"ligand": "OiPr", "count": 1, "distances_Å": {"Ti–O": 1.715}, "bond_order": 1.25, "relaxed_force_constant_N_per_m": 495, "ligand's_intrinsic_charge_e": -0.16}], "angles_degrees": {"Cl–Ti–Cl": [110, 111], "Cl–Ti–O": [108, 109]}, "centre's_charge_e": {"intrinsic": 1.26, "Bader": 2.14}, "dipole_moment_D": 4.15, "highest_filled_level_eV": -8.95, "orbital_gap_eV": 6.14, "zero_point_energy_kJ_per_mol": 269.6, "entropy_at_298_K_J_per_mol_K": 458, "strongest_harmonic_infrared_bands_[cm⁻¹,km/mol]": [[493, 318], [1066, 158], [1165, 476], [1192, 63], [3144, 56]], "atoms_Å": "Ti 0.000 0.000 0.000; Cl -0.423 -0.216 2.139; Cl 1.832 -1.073 -0.546; Cl -1.705 -0.721 -1.173; C -1.082 3.330 -1.462; C 0.049 3.070 -0.493; C -0.168 3.696 0.867; O 0.203 1.670 -0.334; H -2.024 2.958 -1.056; H -1.180 4.403 -1.638; H -0.897 2.838 -2.417; H 0.994 3.425 -0.919; H -0.235 4.780 0.769; H 0.656 3.459 1.540; H -1.095 3.329 1.310"}}, {"species": "TiCl3", "name": "titanium trichloride", "formula": "Cl3Ti", "spin": "doublet", "⟨S²⟩_in_ωB97M-V": 0.753, "starts_relaxed": {"by the learned potential": 16, "by DFT, until clearly higher": 5}, "in_PBE0-D3(BJ)": {"bonds_to_the_centre": [{"ligand": "Cl", "count": 3, "distances_Å": {"Ti–Cl": 2.19}, "bond_order": 0.99, "relaxed_force_constant_N_per_m": 248, "ligand's_intrinsic_charge_e": -0.4}], "angles_degrees": {"Cl–Ti–Cl": [120]}, "centre's_charge_e": {"intrinsic": 1.18, "Bader": 1.81}, "centre's_intrinsic_spin_population": 1.08, "dipole_moment_D": 0.0, "highest_filled_level_eV": -7.67, "orbital_gap_eV": 4.49, "zero_point_energy_kJ_per_mol": 9.9, "entropy_at_298_K_J_per_mol_K": 333, "strongest_harmonic_infrared_bands_[cm⁻¹,km/mol]": [[503, 340]], "atoms_Å": "Ti 0.000 0.000 0.000; Cl 0.498 -2.129 0.122; Cl -1.982 0.623 -0.694; Cl 1.484 1.506 0.572"}}, {"species": "OiPr", "name": "isopropoxyl radical", "formula": "C3H7O", "smiles": "CC(C)[O]", "spin": "doublet", "⟨S²⟩_in_ωB97M-V": 0.754}], "notes_on_the_results": {"doubts": ["ωB97M-V's reaction energy is 41 kJ/mol below CCSD(T)'s 434 (both electronic), so the main value is unsure."]}, "run_times": ["search over shapes, conformers and spins, with the learned potential OrbMol-v2, 3 runs (4 to 15 atoms): 14 to 80 s each on 4 vCPUs (AMD EPYC).", "PBE0-D3(BJ) relaxations and vibrations, in the DFT code (15 atoms): 339 s on 8 vCPUs (AMD EPYC).", "single points in four functionals, with PBE0's charges and bond orders, in the DFT code (15 atoms): 134 s on 8 vCPUs (AMD EPYC).", "PBE0-D3(BJ) relaxations and vibrations, in the DFT code, 2 runs (4 to 11 atoms): 35 to 280 s each on 4 vCPUs (AMD EPYC).", "single points in four functionals, with PBE0's charges and bond orders, in the DFT code, 2 runs (4 to 11 atoms): 49 to 59 s each on 4 vCPUs (AMD EPYC).", "CCSD(T) in a triple-zeta basis, and MP2 in a quadruple-zeta one, in the DFT code (15 atoms): 314 s on 16 vCPUs (AMD EPYC).", "CCSD(T) in a triple-zeta basis, and MP2 in a quadruple-zeta one, in the DFT code, 2 runs (4 to 11 atoms): 95 to 104 s each on 8 vCPUs (AMD EPYC).", "PBE0-D3(BJ) single points of the two unrelaxed fragments, in the DFT code (11 atoms): 17 s on 4 vCPUs (AMD EPYC)."]}